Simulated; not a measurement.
{"title": "A matched pair for the selective deposition of Ru: RuO₄, with AcOH as the inhibitor, on Ru(0001) and on SiO₂", "precursor": "RuO₄ [ruthenium tetroxide]", "inhibitor": "AcOH [acetic acid]", "co-reactant": "H₂ [hydrogen]", "series": ["Selective deposition: each precursor, after AcOH [acetic acid], on two surfaces. The first is bare Ru(0001), and the second is amorphous SiO₂ with 4.1 OH per nm²", "Selective deposition: RuO₄ [ruthenium tetroxide], after each inhibitor, on two surfaces. The first is bare Ru(0001), and the second is amorphous SiO₂ with 4.1 OH per nm²"], "method": "Plane-wave PAW DFT, on periodic slabs. Learned potentials quenched any glass and proposed the poses and paths, and r²SCAN+rVV10 refined the lowest, so it gives the structures, bond lengths and charges. The other functionals' energies are single points on those structures, with hybrids only where the slab has a gap. A lower pose or path may exist, and only a few sorts of first reaction were searched. On a layer those were up to three sorts at what is left of the surface, and one attack on the inhibitor.", "known_errors": "Such calculations failed our test of whether they predict a measured selectivity. A kinetic rule, which we fixed beforehand, turned their energies into a call of growth on one surface, on the other, or with no selectivity. It was right for 22 of 50 published cases (44%), where always saying “no selectivity” is right for 25. Of the 25 selective cases it got 6 and had 3 backwards, and it called 9 of the other 25 selective. Where all the functionals agreed it was right for 19 of 38. On 24 further cases it got 11, as does that same guess. This tests the slabs, the energies and that rule together, and says nothing of any one energy's accuracy. The simpler comparisons of rates that are given here weren't tested themselves, and neither they nor the methods' agreement should be read as a forecast of whether or where a film grows. Each surface is one small, ideal patch, which is taken to stay as it is. A rate is that of the most reactive site that was found, however scarce, so a face with few such sites can seem as reactive as one with many. Steps, grain boundaries, dirt, later reactions, the precursor's decomposition in the gas and the growth of nuclei are left out, so a ratio of first steps' rates isn't a film's selectivity. This method's transition states missed our check against measurements: r²SCAN+rVV10 put 18 of 19, mostly of small molecules on silicon and metals, lower against the gas than experiments do, and was off by 0.38 eV on average (76% of their mean size, or 3.7 decades in a rate at 250 °C), and rev-vdW-DF2 by 0.30 eV (59%). A second check judged r²SCAN+rVV10's mean errors by pass marks that we fixed beforehand. Its measurements are mostly of small molecules, and its desorptions mostly of weakly bound ones, near 200 K. The 55 free-energy barriers to desorption from metals were 22% off, mostly too high, which passes, but is no better than guessing one value for all (rev-vdW-DF2 was 30% off, mostly too low, and misses). Without Au and Ag r²SCAN+rVV10's error is 32%, which would miss. The 31 on bare oxides and graphite were 18% off, which passes (rev-vdW-DF2 was 29% off, and misses). The 20 prefactors of desorption were 1.5 decades off, mostly too high, which only just passes, but is no better than guessing one value for all. The 16 free-energy barriers to a first reaction on metals were 26% off, mostly too low, which misses (rev-vdW-DF2 was 26% off, mostly too low, and misses). The 14 free-energy barriers to a layer's decomposition on metals were 51% off, mostly too high, which misses, and is no better than guessing one value for all (rev-vdW-DF2 was 50% off, and misses). The worst was four times too high, in a perfect layer that left its fragments no free site, and 3 more layers gave no value. The 10 chances that a precursor reacts at a collision were 4.2 decades off, too high in 8, which misses, and is no better than guessing one value for all (rev-vdW-DF2 was 4.0 decades off, too high in 8, and misses). About half of those references are our estimates from the dose that saturates a face, whereas the calculation is for its best site. The 12 chances that H₂ or CH₄ reacts at a collision with a metal were 1.6 decades off, too high in 12, which passes (rev-vdW-DF2 was 1.0 decades off, too high in 10, and passes). The 43 full layers' densities were 27% off, which misses. On metals the outcome was right for 42 of 43 molecules that react on heating, and 18 of 27 that leave whole, which misses. Another 5 of its slowest cases hadn't ended. No rate was checked for a precursor of Mo, Ru or Hf, on a native oxide, or for any precursor on a layer. The SiO₂ slab isn't in its lowest form. The values here count from the slab as it was prepared, unless they say otherwise.", "definitions": "Energies are electronic ones, in eV, with no zero-point term. A binding energy, a top and a reaction energy count from the surface and the molecule apart, and are negative where they lie lower. A reaction's top is its highest saddle, or what stands in for one, and its products may lie higher still. Its barrier is that top above the whole molecule's bound state, as it's given. No barrier was searched between that state and the gas or a path's start, so the desorption barrier is taken as the binding's size. A reaction's values are those of the site where its path was followed, and its product may lie lower at another. A table of the fastest reaction's rates takes each method's own fastest at each temperature. But on a layer each reaction's way in from the gas was followed too, and gives the top where it's the harder step. A layer's loss counts from the intact layer, with any co-reactant apart. It's that of one of the better-held molecules, so a weaker one may go sooner, and the last ones later. A method that has no value for it is given r²SCAN+rVV10's in the fates. Those and the uptakes are a freshly dosed layer's, before any co-reactant. A star marks what is bound to the surface, and ·H a molecule or ligand that has taken up a hydrogen.", "rates": {"about": "Rates are by transition-state theory, from each named method's energies on r²SCAN+rVV10's structures, with a value for each temperature. The spread is the range of the methods' logarithms. rev-vdW-DF2 and optB88-vdW are close kin, so their agreement shows little. Gases are ideal, with their translation, rigid rotation, symmetry number and spin. Calculated vibrations are r²SCAN+rVV10's harmonic ones, of the whole molecule and of the surface's light atoms that it engages. A small imaginary one counts as real, and any under 50 cm⁻¹ is raised to that. Vibrations from the clean face are r²SCAN+rVV10's harmonic ones for the same sort of state without the inhibitor, so they leave out any entropy that crowding takes. Estimated vibrations come from a rule of ours, which turns a gas's rigid motions into soft vibrations and is fitted to calculated ones, so their prefactors are only typical ones. On 919 calculated states, most of them outside that fit, it misses the free energy's thermal part by 12% on average (about 13-fold in a rate at 280 °C), and by far more with bulky ligands, so it's shifted to match a like calculated state where there is one. Every site is taken to cover 0.2 nm², to match the calculated one, to ignore its neighbours and to trap each molecule that strikes it while it's empty. Desorption follows from that by detailed balance. “At once” marks a constant over kT/h, about 10¹³ s⁻¹, where this theory fails and no spread is given. A reaction's rate is how fast an unreacted site is converted for good, if that were its only reaction. A product can fall back until its by-product leaves, or until a further step uses it up, which is assumed to take a second. Only the time that a site spends unreacted is counted, so a rate can exceed that step's. A layer's group that leaves as a molecule counts as lost only once it's in the gas. An H atom that splits off an arriving molecule on a metal is assumed not to return. The rate includes the wait for a molecule, so it can't exceed the collisions, and methods that all reach that limit may still differ on the barrier. Tunnelling, other conformers and a weakly bound molecule's free gliding are left out, so the spread isn't the whole error. These are single steps on an ideal face, and not rates of growth.", "celsius": [150, 250, 350], "pressures_Pa": {"precursor": 10, "inhibitor": 100, "co-reactant": 100}}, "surfaces": {"Ru(0001)": {"is": "bare Ru(0001)", "work_function_eV": {"r²SCAN+rVV10": 5.15}}, "SiO₂": {"is": "amorphous SiO₂ with 4.1 OH per nm²", "note": "This is one patch of 1.5 nm² of one glass, whose sites differ from each other and from other patches'. It has strained small rings, and hollows about 5 Å deep.", "slab's_band_edges_from_the_vacuum_eV": {"r²SCAN+rVV10": {"highest_filled": -8.15, "lowest_empty": -1.93}, "HSE06-D3(BJ)": {"highest_filled": -9.09, "lowest_empty": -1.75}}}}, "precursor_on_the_clean_surfaces": {"Ru(0001)": {"cell": "1.01 nm², 64 atoms before the gas, 3×3 k-points and 540 eV", "doubts": ["Some of these results are doubtful; see the notes after them."], "whole_molecule": {"held_by": "9 bonds between its O and the face's Ru and 1 bond between its Ru and the face's Ru", "shortest_distances_Å": {"its O to the face's Ru": 2.13, "its Ru to the face's Ru": 2.78}, "its_most_stretched_bond": "Ru–O, by 17%", "bader_charge_of_the_bound_molecule_e": -1.9, "binding_energy_eV": {"r²SCAN+rVV10": -4.76, "rev-vdW-DF2": -4.09, "optB88-vdW": -4.15, "spread": "0.67 eV (14%)"}, "vibrations": "calculated", "desorption": {"log10_prefactor_per_second_at_250_C": 16.8, "log10_rate_constant_per_second": {"r²SCAN+rVV10": [-39.2, -28.5, -21.2], "rev-vdW-DF2": [-31.1, -21.9, -15.7], "optB88-vdW": [-31.9, -22.5, -16.2], "spread": [8.1, 6.6, 5.5]}}}, "fastest_reaction_by_r²SCAN+rVV10_at_250_C": {"equation": "RuO₄ → RuO₃* + O*", "doubts": ["Some of these results are doubtful; see the notes after them."], "sort": "scission of its Ru–O bond", "lengths_at_its_top_Å": {"Ru–O, parting": 2.31}, "bader_charge_of_the_gas's_atoms_at_its_end_e": -2.4, "reaction_energy_eV": {"r²SCAN+rVV10": -5.64, "rev-vdW-DF2": -4.83, "optB88-vdW": -4.86, "spread": "0.81 eV (14%)"}, "vibrations": "calculated", "notes_on_the_results": {"doubts": ["One of its bonds parts where no saddle was located, so its saddle is that of another stage.", "Its reaction energy is that of a lower form of the product, to which no way was calculated."]}}, "notes_on_the_results": {"doubts": ["The search for poses also met a reacted state (RuO₄ → RuO₂* + O* + O*) at about -6.7 eV in r²SCAN+rVV10, below the bound molecule and every product on the surface that is given. No path to it is given, so the molecule may be held more firmly than these values and rates suggest.", "One of its paths starts from a minimum at about -5.3 eV in r²SCAN+rVV10, which lies below the bound molecule but wasn't counted as whole. A molecule that settles there is held more firmly, and may face higher barriers, than is given."]}}, "SiO₂": {"cell": "1.45 nm², 101 atoms before the gas, 1×1 k-points and 540 eV", "whole_molecule": {"held_by": "no bond or hydrogen bond, going by distances", "shortest_distances_Å": {"its Ru to the face's O": 3.24}, "bader_charge_of_the_bound_molecule_e": -0.02, "binding_energy_eV": {"r²SCAN+rVV10": -0.64, "rev-vdW-DF2": -0.49, "optB88-vdW": -0.7, "HSE06-D3(BJ)": -0.7, "ωB97M-V": -0.62, "spread": "0.21 eV (33%)"}, "vibrations": "calculated", "desorption": {"log10_prefactor_per_second_at_250_C": 15.2, "log10_rate_constant_per_second": {"r²SCAN+rVV10": [8.9, 10.1, 10.9], "rev-vdW-DF2": [10.6, 11.5, 12.1], "optB88-vdW": [8.2, 9.5, 10.4], "HSE06-D3(BJ)": [8.2, 9.6, 10.5], "ωB97M-V": [9.1, 10.3, 11.1], "spread": [2.4, 2.0, 1.7]}}}, "fastest_reaction_by_r²SCAN+rVV10_at_250_C": {"equation": "O–H* + RuO₄ → O–RuO₃(OH)*", "doubts": ["Some of these results are doubtful; see the notes after them."], "sort": "addition of the face's O–H to its oxo ligand", "lengths_at_its_top_Å": {"O–H, parting": 1.39, "H–O, forming": 1.07, "Ru–O, forming": 2.22}, "bader_charge_of_the_gas's_atoms_at_its_end_e": -0.1, "reaction_energy_eV": {"r²SCAN+rVV10": 0.51, "rev-vdW-DF2": 0.62, "optB88-vdW": 0.41, "HSE06-D3(BJ)": 0.64, "ωB97M-V": 0.67, "spread": "0.26 eV (51%)"}, "vibrations": "calculated", "log10_prefactor_per_second_at_250_C": 11.0, "notes_on_the_results": {"doubts": ["By r²SCAN+rVV10 at 250 °C its product mostly falls back, so its rate rests on the assumed further step, and would be higher if that is quicker."]}}}}, "inhibitor_on_the_clean_surfaces": {"Ru(0001)": {"cell": "1.01 nm², 64 atoms before the gas, 3×3 k-points and 540 eV", "whole_molecule": {"held_by": "1 bond between its O and the face's Ru", "shortest_distances_Å": {"its O to the face's Ru": 2.15}, "its_most_stretched_bond": "O–H, by 4%", "bader_charge_of_the_bound_molecule_e": -0.04, "binding_energy_eV": {"r²SCAN+rVV10": -1.11, "rev-vdW-DF2": -0.92, "optB88-vdW": -0.95, "spread": "0.19 eV (17%)"}, "vibrations": "calculated", "desorption": {"log10_prefactor_per_second_at_250_C": 16.7, "log10_rate_constant_per_second": {"r²SCAN+rVV10": [4.2, 6.6, 8.2], "rev-vdW-DF2": [6.4, 8.4, 9.7], "optB88-vdW": [6.1, 8.1, 9.5], "spread": [2.2, 1.8, 1.5]}}}, "fastest_reaction_by_r²SCAN+rVV10_at_250_C": {"equation": "AcOH → OAc* + H*, by O–H scission", "doubts": ["Some of these results are doubtful; see the notes after them."], "sort": "scission of its O–H bond", "lengths_at_its_top_Å": {"O–H, parting": 1.25}, "bader_charge_of_the_gas's_atoms_at_its_end_e": -0.89, "reaction_energy_eV": {"r²SCAN+rVV10": -2.26, "rev-vdW-DF2": -1.93, "optB88-vdW": -1.94, "spread": "0.33 eV (15%)"}, "vibrations": "calculated and estimated", "log10_prefactor_per_second_at_250_C": 12.8, "notes_on_the_results": {"doubts": ["Its reaction energy is that of a lower form of the product, to which no way was calculated."]}}, "other_reactions": [{"equation": "AcOH → C₂H₃O₂* + H*, by C–H scission", "doubts": ["Some of these results are doubtful; see the notes after them."], "r²SCAN+rVV10": {"reaction_energy_eV": -1.68}, "notes_on_the_results": {"doubts": ["Its reaction energy is that of a lower form of the product, to which no way was calculated."]}}]}, "SiO₂": {"cell": "1.45 nm², 101 atoms before the gas, 1×1 k-points and 540 eV", "whole_molecule": {"held_by": "2 hydrogen bonds between its O and the face's H and 1 hydrogen bond between its H and the face's O", "shortest_distances_Å": {"its O to the face's H": 1.74, "its H to the face's O": 1.82}, "bader_charge_of_the_bound_molecule_e": 0.03, "binding_energy_eV": {"r²SCAN+rVV10": -1.1, "rev-vdW-DF2": -1.05, "optB88-vdW": -1.18, "HSE06-D3(BJ)": -1.12, "ωB97M-V": -1.06, "spread": "0.13 eV (12%)"}, "vibrations": "calculated", "desorption": {"log10_prefactor_per_second_at_250_C": 17.8, "log10_rate_constant_per_second": {"r²SCAN+rVV10": [5.9, 8.2, 9.7], "rev-vdW-DF2": [6.5, 8.7, 10.1], "optB88-vdW": [4.9, 7.4, 9.0], "HSE06-D3(BJ)": [5.7, 8.0, 9.6], "ωB97M-V": [6.4, 8.6, 10.0], "spread": [1.6, 1.3, 1.1]}}}, "fastest_reaction_by_r²SCAN+rVV10_at_250_C": {"equation": "OH* + AcOH → OAc* + H₂O", "sort": "condensation of its O–H with the face's O–H group", "lengths_at_its_top_Å": {"O–H, parting": 1.17, "Si–O, parting": 1.78, "H–O, forming": 1.22, "Si–O, forming": 1.84}, "reaction_energy_with_the_by_product_in_the_gas_eV": {"r²SCAN+rVV10": 0.02, "rev-vdW-DF2": 0.08, "optB88-vdW": -0.01, "HSE06-D3(BJ)": 0.03, "ωB97M-V": -0.02, "spread": "0.10 eV"}, "the_same_with_the_product_settled_to_a_lower_form_which_the_rates_do_not_use_eV": {"r²SCAN+rVV10": -0.14, "rev-vdW-DF2": -0.14, "optB88-vdW": -0.2, "HSE06-D3(BJ)": -0.17, "ωB97M-V": -0.16, "spread": "0.06 eV (43%)"}, "desorption_barrier_of_the_by_product_eV": {"r²SCAN+rVV10": 0.55, "rev-vdW-DF2": 0.53, "optB88-vdW": 0.59, "HSE06-D3(BJ)": 0.54, "ωB97M-V": 0.48, "spread": "0.11 eV (20%)"}, "vibrations": "calculated", "log10_prefactor_per_second_at_250_C": 12.2}, "other_reactions": [{"equation": "AcOH → OAc* + H*, by O–H scission, opening one of the face's Si–O bonds", "doubts": ["Its top is the highest structure on the lowest way through all that DFT's search calculated, and may be no true saddle.", "Some of these results are doubtful; see the notes after them."], "r²SCAN+rVV10": {"reaction_energy_eV": -0.92}, "notes_on_the_results": {"doubts": ["At 250 °C its product mostly falls back.", "Its top has no imaginary vibration among the atoms that were moved, so it's very flat, or needs more of the face to move."]}}]}}, "inhibitor_layers": {"Ru(0001)": {"form": "a layer of C₂H₃O₂ from AcOH, held by O–Ru bonds (AcOH → C₂H₃O₂* + ½ H₂)", "molecules_in_the_cell": 12, "molecules_per_nm2": 7.6, "height_Å": 4.6, "bonds_to_the_face": {"O–Ru": {"for_each_molecule": 2.0, "mean_Å": 2.08}}, "share_of_the_face_hidden_from_above": 0.99, "widest_opening_from_above_Å": 0.4, "widest_opening_with_one_missing_Å": 2.1, "energy_of_adding_the_first_eV": {"r²SCAN+rVV10": -1.55, "rev-vdW-DF2": -1.35, "optB88-vdW": -1.44, "spread": "0.20 eV (13%)"}, "loss_by_heat": {"equation": "C₂H₃O₂* → C₂H₃O* + O*", "doubts": ["An acid's layer on a metal may also decompose by C–H scission, which wasn't searched, and so may go far sooner than this.", "Some of these results are doubtful; see the notes after them."], "reaction_energy_eV": {"r²SCAN+rVV10": 2.07, "rev-vdW-DF2": 2.01, "optB88-vdW": 2.04, "spread": "0.06 eV (3%)"}, "vibrations": "calculated and estimated", "log10_rate_of_crossing_its_top_per_molecule_per_second": {"r²SCAN+rVV10": [-19.1, -12.9, -8.7], "rev-vdW-DF2": [-18.3, -12.3, -8.2], "optB88-vdW": [-19.3, -13.0, -8.8], "spread": [1.0, 0.7, 0.6]}, "notes_on_the_results": {"doubts": ["By r²SCAN+rVV10 at 250 °C its product mostly falls back, so its rate of crossing is an upper limit on its decomposing by this path.", "In C₂H₃O₂* → C₂H₃O* + O* nothing was followed to the gas. Its products lie where the path ended, which may be far above their lowest places. So the molecule may decompose nearly as fast as it crosses that top."]}}, "loss_by_H₂": {"equation": "C₂H₃O₂* + H₂ → AcOH + H*", "doubts": ["Some of these results are doubtful; see the notes after them."], "reaction_energy_with_the_by_product_in_the_gas_eV": {"r²SCAN+rVV10": 1.78, "rev-vdW-DF2": 1.55, "optB88-vdW": 1.76, "spread": "0.23 eV (13%)"}, "vibrations": "calculated", "notes_on_the_results": {"doubts": ["This is of H₂'s binding. The face has rearranged under the bound molecule, in that 1 of its Ru–O bonds parted. The binding includes that, and no barrier to it was searched for."]}}}, "SiO₂": {"form": "a layer of C₂H₃O₂ from AcOH, held by O–Si bonds, in place of some of the face's OH (AcOH + OH* → C₂H₃O₂* + H₂O)", "molecules_in_the_cell": 5, "molecules_per_nm2": 3.4, "height_Å": 2.2, "bonds_to_the_face": {"O–Si": {"for_each_molecule": 1.0, "mean_Å": 1.65}}, "hydrogen_bonds": {"the face's O–H to its O": {"for_each_molecule": 0.2, "mean_Å": 1.73}}, "share_of_the_face_hidden_from_above": 0.6, "widest_opening_from_above_Å": 4.5, "widest_opening_with_one_missing_Å": 7.0, "face's_protons_left_in_the_cell": {"O–H": 1}, "energy_of_adding_the_first_eV": {"r²SCAN+rVV10": -0.14, "rev-vdW-DF2": -0.14, "optB88-vdW": -0.2, "HSE06-D3(BJ)": -0.17, "ωB97M-V": -0.16, "spread": "0.06 eV (43%)"}, "loss_by_heat": {"equation": "C₂H₃O₂* + H* → AcOH", "doubts": ["Some of these results are doubtful; see the notes after them."], "reaction_energy_with_the_by_product_in_the_gas_eV": {"r²SCAN+rVV10": 1.58, "rev-vdW-DF2": 1.35, "optB88-vdW": 1.54, "HSE06-D3(BJ)": 1.57, "ωB97M-V": 1.6, "spread": "0.25 eV (16%)"}, "vibrations": "calculated", "log10_rate_per_molecule_per_second": {"r²SCAN+rVV10": [0.2, 3.3, 5.2], "rev-vdW-DF2": [2.6, 4.8, 6.3], "optB88-vdW": [0.8, 3.9, 5.8], "HSE06-D3(BJ)": [0.0, 2.8, 4.6], "ωB97M-V": [0.0, 3.3, 5.2], "spread": [2.6, 2.0, 1.7]}, "notes_on_the_results": {"doubts": ["The step C₂H₃O₂* + H* → AcOH uses up a cell's 1 remaining acidic H, so by itself it can take at most 1 of its 5 molecules, and only thins the layer.", "The layer is crowded, in that its weakest molecule gains 0.3 eV less than a lone one in r²SCAN+rVV10. Any one molecule's loss can relieve that, so a fast loss may only thin the layer."]}}, "loss_by_H₂": {"equation": "C₂H₃O₂* + H₂ → AcOH + H*", "doubts": ["Some of these results are doubtful; see the notes after them."], "reaction_energy_with_the_by_product_in_the_gas_eV": {"r²SCAN+rVV10": 1.15, "rev-vdW-DF2": 1.04, "optB88-vdW": 1.22, "HSE06-D3(BJ)": 1.04, "ωB97M-V": 1.14, "spread": "0.18 eV (16%)"}, "vibrations": "calculated", "notes_on_the_results": {"doubts": ["The layer is crowded, in that its weakest molecule gains 0.3 eV less than a lone one in r²SCAN+rVV10. Any one molecule's loss can relieve that, so a fast loss may only thin the layer."]}}}}, "precursor_on_a_full_layer": {"Ru(0001)": {"cell": "1.57 nm², with 184 atoms in the slab and its layer, 2×2 k-points and a cutoff of 540 eV", "doubts": ["Some of these results are doubtful; see the notes after them."], "whole_molecule": {"held_by": "the charge that it has traded with the surface, with no bond or hydrogen bond, going by distances", "shortest_distances_Å": {"its O to an inhibitor's H": 2.4}, "height_of_its_Ru_above_the_undisturbed_layer's_highest_heavy_atom_Å": 3.1, "bader_charge_of_the_bound_molecule_e": -0.58, "binding_energy_eV": {"r²SCAN+rVV10": -1.15, "rev-vdW-DF2": -1.04, "optB88-vdW": -1.17, "spread": "0.13 eV (11%)"}, "vibrations": "estimated", "desorption": {"log10_prefactor_per_second_at_250_C": 15.4, "log10_rate_constant_per_second": {"r²SCAN+rVV10": [3.0, 5.4, 7.0], "rev-vdW-DF2": [4.3, 6.5, 7.9], "optB88-vdW": [2.8, 5.2, 6.8], "spread": [1.5, 1.3, 1.1]}}}, "notes_on_the_results": {"doubts": ["The bound precursor is partly or wholly an ion, with no bond to the face or the layer. Such ions repel, so this binding holds only for about one to a cell, and doesn't show that they would fill the sites. No hybrid checked that transfer of charge, which semilocal functionals tend to overstate."]}}, "SiO₂": {"note": "These take the layer as given, though r²SCAN+rVV10 doesn't show it to stay at 150 or 250 or 350 °C.", "cell": "1.45 nm², with 126 atoms in the slab and its layer, 1×1 k-points and a cutoff of 540 eV", "whole_molecule": {"held_by": "no bond or hydrogen bond, going by distances", "shortest_distances_Å": {"its Ru to an inhibitor's O": 3.2}, "height_of_its_Ru_above_the_undisturbed_layer's_highest_heavy_atom_Å": -1.0, "bader_charge_of_the_bound_molecule_e": -0.02, "binding_energy_eV": {"r²SCAN+rVV10": -0.6, "rev-vdW-DF2": -0.44, "optB88-vdW": -0.63, "HSE06-D3(BJ)": -0.58, "spread": "0.19 eV (32%)"}, "vibrations": "estimated", "desorption": {"log10_prefactor_per_second_at_250_C": 15.4, "log10_rate_constant_per_second": {"r²SCAN+rVV10": [9.6, 10.7, 11.4], "rev-vdW-DF2": [11.5, 12.3, 12.8], "optB88-vdW": [9.2, 10.4, 11.2], "HSE06-D3(BJ)": [9.8, 10.9, 11.6], "spread": [2.3, 1.9, 1.6]}}}, "fastest_reaction_by_r²SCAN+rVV10_at_250_C": {"equation": "[C₂H₂O₂]H* + RuO₄ → [C₂H₂O₂]ORuO₂(OH)*, where the inhibitor's group is in square brackets", "sort": "an attack at a C–H bond of the inhibitor's, whose carbon is bonded to C", "lengths_at_its_top_Å": {"C–H, parting": 1.5, "H–O, forming": 1.11, "C–O, forming": 2.36}, "vibrations": "calculated and estimated", "log10_prefactor_per_second_at_250_C": 11.3}, "other_reactions": [{"equation": "O–H* + RuO₄ → O–RuO₃(OH)*", "notes_on_the_results": {"doubts": ["At 250 °C its product mostly falls back."]}}]}}, "precursor_on_a_layer_with_one_molecule_missing": {"Ru(0001)": {"cell": "1.57 nm², with 177 atoms in the slab and its layer, 2×2 k-points and a cutoff of 540 eV", "not_searched": ["No further reaction was searched, since in the learned potential the precursor reacts freely with the face itself."], "whole_molecule": {"held_by": "bonding of its O to the face's Ru and bonding of its Ru to the face's Ru", "shortest_distances_Å": {"its O to the face's Ru": 1.94}, "height_of_its_Ru_above_the_undisturbed_layer's_highest_heavy_atom_Å": -1.4, "bader_charge_of_the_bound_molecule_e": -1.3, "binding_energy_eV": {"r²SCAN+rVV10": -4.32, "rev-vdW-DF2": -3.53, "optB88-vdW": -3.59, "spread": "0.79 eV (18%)"}, "vibrations": "estimated", "desorption": {"log10_prefactor_per_second_at_250_C": 17.7, "log10_rate_constant_per_second": {"r²SCAN+rVV10": [-33.6, -23.8, -17.1], "rev-vdW-DF2": [-24.1, -16.1, -10.7], "optB88-vdW": [-24.8, -16.7, -11.2], "spread": [9.5, 7.7, 6.4]}}}, "fastest_reaction_by_r²SCAN+rVV10_at_250_C": {"equation": "RuO₄ → RuO₃* + O*", "doubts": ["Some of these results are doubtful; see the notes after them."], "sort": "scission of its Ru–O bond", "lengths_at_its_top_Å": {"Ru–O, parting": 1.88}, "reaction_energy_eV": {"r²SCAN+rVV10": -4.04, "rev-vdW-DF2": -3.19, "optB88-vdW": -3.17, "spread": "0.87 eV (22%)"}, "vibrations": "from the clean face and estimated", "log10_prefactor_per_second_at_250_C": 13.2, "notes_on_the_results": {"doubts": ["By r²SCAN+rVV10 at 250 °C its product mostly falls back, so its rate rests on the assumed further step, and would be higher if that is quicker, as when its parts move apart on the metal or one of them desorbs."]}}}, "SiO₂": {"note": "These take the layer as given, though r²SCAN+rVV10 doesn't show it to stay at 150 or 250 or 350 °C.", "cell": "1.45 nm², with 121 atoms in the slab and its layer, 1×1 k-points and a cutoff of 540 eV", "whole_molecule": {"held_by": "no bond or hydrogen bond, going by distances", "shortest_distances_Å": {"its Ru to the face's O": 2.97}, "height_of_its_Ru_above_the_undisturbed_layer's_highest_heavy_atom_Å": -1.4, "bader_charge_of_the_bound_molecule_e": -0.03, "binding_energy_eV": {"r²SCAN+rVV10": -0.55, "rev-vdW-DF2": -0.37, "optB88-vdW": -0.56, "HSE06-D3(BJ)": -0.54, "spread": "0.19 eV (35%)"}, "vibrations": "estimated", "desorption": {"log10_prefactor_per_second_at_250_C": 15.4, "log10_rate_constant_per_second": {"r²SCAN+rVV10": [10.2, 11.2, 11.9], "rev-vdW-DF2": [12.3, 12.9, "at once"], "optB88-vdW": [10.1, 11.1, 11.8], "HSE06-D3(BJ)": [10.3, 11.3, 11.9], "spread": [2.2, 1.8, null]}}}, "fastest_reaction_by_r²SCAN+rVV10_at_250_C": {"equation": "[C₂H₂O₂]H* + RuO₄ → [C₂H₂O₂]ORuO₂(OH)*, where the inhibitor's group is in square brackets", "sort": "an attack at a C–H bond of the inhibitor's, whose carbon is bonded to C", "lengths_at_its_top_Å": {"C–H, parting": 1.61, "H–O, forming": 1.07, "C–O, forming": 2.42}, "reaction_energy_eV": {"r²SCAN+rVV10": -1.28, "rev-vdW-DF2": -0.85, "optB88-vdW": -0.99, "HSE06-D3(BJ)": -1.88, "spread": "1.03 eV (80%)"}, "vibrations": "calculated and estimated", "log10_prefactor_per_second_at_250_C": 11.0}, "other_reactions": [{"equation": "O–H* + RuO₄ → O–RuO₃(OH)*", "r²SCAN+rVV10": {"reaction_energy_eV": 0.56}, "notes_on_the_results": {"doubts": ["At 250 °C its product mostly falls back."]}}]}}, "comparison": {"about": "These are calculated steps on ideal slabs, and no forecast of whether or where a film grows, even where the methods agree. A rule that we built on such steps called 22 of 50 published cases of selective deposition rightly (44%), where always saying “no selectivity” gets 25. What follows comes from the same states as the rates above. The precursor's uptake is how often an empty site gains it for at least a second. Where the bound molecule stays that long, every collision is assumed to count, less any that a calculated saddle before that state turns back. Otherwise it's the collisions times the chance of its likeliest reaction that leaves its central atom there. It has a range where a product can fall back or carry that atom off, or where the whole molecule, if it ignored its neighbours, would fill most sites but leaves within a second, as the further step that uses that state up takes a second or no time. Where r²SCAN+rVV10 has a by-product leave within that second, its calculated exit is the further step, and gives no range. By our own criterion the inhibitor stays where a lone molecule takes the layer's form within 100 s at 100 Pa, and then can't return to the gas within a second. A form that loses an H to a metal, or an acidic one to a bare metallic nitride's N or a metal's adsorbed O (whose hop to the metal is assumed), stays instead unless it's over 0.2 eV uphill in free energy, with that H adsorbed or gone as H₂ at 0.1 Pa, and always where we lack the H's energy. The layer is then taken to be complete, unless heat removes one of its molecules, or takes one over the top of a scission on a metal (other than a β hydrogen's), within a second, which may only thin it, and the precursor then has no rate. Nor has it where a form that wouldn't last crosses such a top, or loses one of two fragments other than H, sooner than it returns to the gas. Otherwise, where no form stays the surface is taken to be clean, though a few molecules may still break there, and where only another form does, whose layer wasn't calculated, the precursor has no rate. A layer is full by our own cut-off on what a further molecule gains, and a missing molecule's site is as it was before the inhibitor came. Further bonds, cross-links and reactions of a molecule's leftover ligands are left out, and only a few sorts of loss were searched. A form that has given off a by-product is assumed not to return, though on a hydroxylated oxide it might, by taking a neighbouring OH's proton.", "the_inhibitor's_fate": {"Ru(0001)": {"note": "These leave out a possible way of decomposing, which wasn't searched.", "r²SCAN+rVV10": ["stays", "stays", "stays"], "rev-vdW-DF2": ["stays", "stays", "stays"], "optB88-vdW": ["stays", "stays", "stays"]}, "SiO₂": {"r²SCAN+rVV10": ["is thinned by heat", "is thinned by heat", "is thinned by heat"], "rev-vdW-DF2": ["is thinned by heat", "is thinned by heat", "is thinned by heat"], "optB88-vdW": ["is thinned by heat", "is thinned by heat", "is thinned by heat"], "HSE06-D3(BJ)": ["stays", "is thinned by heat", "is thinned by heat"], "ωB97M-V": ["is thinned by heat", "is thinned by heat", "is thinned by heat"]}}, "log10_of_the_precursor's_uptake_on_Ru(0001)_over_that_on_SiO₂": {"without the inhibitor": {"r²SCAN+rVV10": ["11.3 to 23.4", "10.0 to 22.0", "9.1 to 21.1"], "rev-vdW-DF2": ["12.2 to 24.7", "10.7 to 23.1", "9.6 to 21.9"], "optB88-vdW": ["10.1 to 22.2", "9.0 to 21.1", "8.2 to 20.3"], "spread": [2.5, 2.0, 1.6]}}, "at_250_C": {"the inhibitor": "By r²SCAN+rVV10, on Ru(0001) the inhibitor stays, and on SiO₂ it is thinned by heat. On Ru(0001) the layer may decompose far sooner than calculated, by a scission that wasn't searched. On SiO₂ heat removes a better-held molecule of the layer in about 10^-3 s (C₂H₃O₂* + H* → AcOH, +1.6 eV), but that uses up the acidic H, and so only thins it. What that leaves can differ from the calculated gap. The film's own surface is like Ru(0001), so in this model further doses of the inhibitor would fare on the film as they do there.", "without the inhibitor": "By r²SCAN+rVV10, on Ru(0001) the precursor binds by 4.8 eV and stays, and is assumed to be taken up at every collision, which is an upper limit, as any barrier on its way in is left out. On SiO₂ the precursor is taken up by reacting (O–H* + RuO₄ → O–RuO₃(OH)*), at under 10^-10 s⁻¹, or at about 10^-6 s⁻¹ if that product, which can fall back, is used up at once. Its calculated uptake is at least tenfold faster on Ru(0001) by all 3 methods."}}}